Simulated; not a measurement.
{"material": "amorphous Si₆₁Zr₃₉ oxide", "family": "optical oxide films and glasses", "design": {"base": "Si", "second": "Zr", "second_percent": 39, "third": null, "third_percent": 0, "fourth": null, "fourth_percent": 0}, "nominal_atomic_percent": {"O": 66.67, "Si": 20.33, "Zr": 13.0}, "method": "One cell of this glass, which learned potentials quenched from the melt and DFT then relaxed. One cell's values scatter about the glass's. Springs kept the hot anions from pairing. So fast a quench leaves more disorder than a real glass has, and the composition may really crystallise or unmix. VASP then calculated the cells in r²SCAN+rVV10 at one k-point, without spin. A cell counts as relaxed if no force is over 0.15 eV/Å. A learned potential proposes how the ions follow a strain or a field, and directions in which it slides are pinned. That can leave one cell's modulus a fifth too high. The moduli are Voigt's averages, an upper bound. Neighbours are counted within 1.32 times the cation's usual distance to its three nearest anions, and their means are over the cations. The mean bond length averages each kind of bond's median. The formation energy is from the elements' crystals and molecules, whose runs had their own cutoff and k-meshes, with no correction. The electrons' responses are plain r²SCAN's. The spectrum is of independent electrons on a finer mesh, with the empty bands raised by HSE06's shift. Tauc's line is fitted where α is 30,000 to 200,000 per cm, and no gap is given where it ends well below the cells' lowest transitions. The index is at 633 nm, from ε∞ in a finite field, with that spectrum's dispersion.", "check_against_measurements": {"summary": "Against measurements on dense films and bulk glasses of oxides and oxynitrides, this method's mean error, and its root-mean-square error in a change, were: density 1% low and 5% (45 cases); Young's modulus 18% low and 21% (29 cases); index 1% high and 3% (34 cases); dielectric constant κ 3% low and 37% (76 cases); Tauc gap 13% low and 23% (31 cases, and 1 with no value). Over amorphous materials of all sorts, they were 1% high and 2% for 50 bond lengths, and 1% high and 13% for 53 coordination numbers. No formation energy or thermal conductivity was compared.", "properties": {"density": {"bar": "met", "least_change_taken_as_resolved": "12%"}, "Young's modulus": {"bar": "missed, with an error in a change of 21% (23% among films), against a bar of 11% and 64% for predicting no change", "least_change_taken_as_resolved": "26%"}, "refractive index": {"bar": "missed, with an error in a change of 4.1% among films, against a bar of 3.5% and 19% for predicting no change", "least_change_taken_as_resolved": "7%"}, "dielectric constant κ": {"bar": "missed, with an error in a change of 37% (45% among films), against a bar of 15% and 90% for predicting no change", "least_change_taken_as_resolved": "57%"}, "Tauc gap": {"bar": "missed, with an error in a change of 23%, against a bar of 9% and 39% for predicting no change", "least_change_taken_as_resolved": "26%"}, "mean bond length": {"bar": "missed, with an error in a change of 2.7% among films, against a bar of 2% and 22% for predicting no change", "least_change_taken_as_resolved": "4%"}, "mean coordination number": {"bar": "missed, with an error in a change of 13% (15% among films), against a bar of 10% and 69% for predicting no change", "least_change_taken_as_resolved": "17%"}}}, "known_limit": "In the comparison with measurements, five of nine films with much La or Zr had a calculated κ of 1.6 to 1.8 times the measured one, though two of LaLuO₃ had a third too little. So a rise in κ that comes from adding either may not be real.", "atoms_in_the_cell": {"O": 68, "Si": 21, "Zr": 13}, "density_g_per_cm3": 3.462, "youngs_modulus_gpa": 83.271, "mean_coordination": 4.794, "mean_bond_length_angstrom": 1.877, "formation_energy_ev_per_atom": -3.196, "static_dielectric_constant": 8.357, "refractive_index": 1.746, "tauc_gap_ev": 5.675, "bulk_modulus_gpa": 65.702, "shear_modulus_gpa": 32.306, "electronic_dielectric_constant": 2.983, "hse06_gap_between_levels_at_gamma_ev": 5.393, "failures": [], "structure_from_the_learned_potential": {"cubic_cell_side_angstrom": 11.137, "positions_angstrom": {"O": [[1.701, 7.238, 9.079], [1.914, 10.522, 2.772], [0.097, 1.324, 4.853], [10.611, 3.48, 1.48], [2.75, 7.878, 4.978], [4.628, 2.946, 4.452], [2.803, 0.105, 0.31], [5.632, 5.336, 3.644], [1.443, 5.501, 1.771], [7.046, 3.55, 5.117], [4.794, 0.316, 2.068], [0.372, 10.279, 0.448], [0.73, 1.354, 1.64], [6.768, 6.323, 7.869], [10.821, 7.103, 0.614], [5.854, 7.304, 5.488], [10.984, 8.37, 7.6], [8.499, 0.368, 9.332], [6.443, 3.372, 2.489], [3.446, 8.556, 7.757], [5.836, 1.569, 9.415], [9.149, 4.224, 6.524], [4.316, 7.611, 10.277], [8.597, 8.052, 3.411], [0.101, 5.101, 10.227], [9.896, 3.255, 8.966], [4.777, 1.919, 6.913], [6.819, 0.287, 7.279], [8.964, 6.178, 10.259], [8.367, 5.755, 4.684], [10.39, 5.95, 3.013], [5.546, 9.329, 0.806], [4.542, 10.814, 8.369], [6.096, 8.8, 7.599], [0.756, 2.611, 10.37], [1.127, 7.833, 2.834], [9.433, 3.39, 3.976], [5.05, 6.962, 1.829], [3.01, 1.008, 5.066], [4.422, 9.119, 3.264], [8.138, 5.912, 2.048], [8.694, 9.762, 1.34], [9.397, 10.553, 6.911], [4.456, 9.998, 5.839], [1.281, 9.819, 5.755], [7.491, 3.617, 8.662], [9.664, 8.835, 9.795], [6.621, 6.888, 11.069], [8.351, 7.93, 6.487], [0.639, 4.321, 5.074], [6.633, 1.329, 0.587], [2.828, 3.443, 6.225], [8.807, 1.828, 7.13], [1.796, 5.995, 6.429], [2.041, 3.303, 2.974], [3.729, 2.648, 10.845], [6.852, 9.984, 3.113], [9.872, 6.24, 7.863], [2.248, 7.558, 0.439], [3.009, 5.669, 3.722], [8.014, 4.1, 0.201], [5.563, 4.559, 10.704], [9.638, 1.447, 0.149], [3.053, 5.289, 10.204], [9.44, 10.414, 3.822], [1.011, 3.942, 7.924], [3.931, 4.529, 1.457], [10.729, 7.324, 5.387]], "Si": [[8.536, 4.172, 5.037], [1.558, 4.378, 6.457], [2.839, 6.931, 10.2], [9.866, 7.43, 6.779], [8.907, 6.501, 3.377], [5.436, 10.023, 2.33], [3.995, 4.206, 10.956], [6.779, 7.558, 6.812], [5.499, 0.941, 7.962], [5.919, 3.739, 3.975], [2.668, 4.663, 2.479], [11.015, 2.207, 0.546], [8.408, 9.583, 2.908], [4.668, 9.527, 7.35], [1.545, 11.036, 1.295], [5.347, 7.759, 0.407], [8.812, 3.29, 7.765], [0.25, 3.776, 9.331], [1.082, 7.092, 1.427], [3.793, 2.265, 5.663], [8.376, 0.37, 7.695]], "Zr": [[0.174, 2.818, 3.605], [1.01, 6.434, 4.271], [4.532, 7.159, 4.018], [7.224, 5.526, 9.601], [9.646, 10.385, 10.911], [10.675, 7.176, 9.486], [4.639, 0.912, 0.096], [2.933, 10.219, 4.504], [9.758, 5.251, 0.803], [7.713, 2.162, 10.461], [1.797, 8.021, 6.917], [10.615, 10.705, 5.363], [6.29, 5.123, 1.56]]}}, "structure_relaxed_by_dft": {"cubic_cell_side_angstrom": 11.116, "positions_angstrom": {"O": [[1.707, 7.239, 9.055], [1.893, 10.471, 2.781], [0.094, 1.329, 4.843], [10.605, 3.458, 1.453], [2.753, 7.88, 4.974], [4.618, 2.91, 4.437], [2.801, 0.038, 0.304], [5.615, 5.309, 3.638], [1.424, 5.495, 1.762], [7.031, 3.528, 5.112], [4.749, 0.333, 2.098], [0.359, 10.202, 0.454], [0.746, 1.32, 1.618], [6.759, 6.311, 7.845], [10.789, 7.096, 0.602], [5.835, 7.315, 5.484], [10.975, 8.376, 7.605], [8.467, 0.336, 9.31], [6.424, 3.349, 2.47], [3.472, 8.541, 7.759], [5.825, 1.611, 9.417], [9.149, 4.193, 6.512], [4.327, 7.603, 10.259], [8.532, 8.04, 3.419], [0.147, 5.095, 10.217], [9.87, 3.281, 8.987], [4.71, 1.934, 6.933], [6.801, 0.356, 7.249], [8.967, 6.113, 10.218], [8.347, 5.749, 4.694], [10.367, 5.955, 3.015], [5.542, 9.336, 0.819], [4.565, 10.805, 8.4], [6.113, 8.81, 7.604], [0.771, 2.58, 10.33], [1.126, 7.834, 2.822], [9.399, 3.397, 3.937], [5.057, 6.96, 1.827], [2.962, 1.021, 5.065], [4.437, 9.106, 3.279], [8.117, 5.893, 2.049], [8.658, 9.698, 1.324], [9.355, 10.497, 6.868], [4.461, 10.024, 5.853], [1.307, 9.821, 5.773], [7.473, 3.587, 8.639], [9.588, 8.776, 9.756], [6.639, 6.887, 11.045], [8.333, 7.939, 6.465], [0.613, 4.333, 5.048], [6.638, 1.236, 0.594], [2.821, 3.484, 6.183], [8.872, 1.803, 7.145], [1.766, 6.006, 6.411], [2.04, 3.284, 2.956], [3.707, 2.632, 10.856], [6.852, 10.027, 3.121], [9.857, 6.236, 7.816], [2.26, 7.544, 0.439], [2.99, 5.664, 3.717], [7.985, 4.078, 0.212], [5.554, 4.544, 10.68], [9.631, 1.414, 0.137], [3.054, 5.278, 10.167], [9.464, 10.388, 3.784], [0.991, 3.921, 7.887], [3.918, 4.551, 1.449], [10.711, 7.389, 5.368]], "Si": [[8.519, 4.162, 5.031], [1.532, 4.389, 6.43], [2.848, 6.924, 10.171], [9.849, 7.459, 6.762], [8.876, 6.494, 3.379], [5.433, 10.03, 2.347], [3.985, 4.194, 10.935], [6.77, 7.558, 6.802], [5.482, 0.98, 7.965], [5.906, 3.707, 3.965], [2.65, 4.659, 2.473], [11.01, 2.176, 0.528], [8.392, 9.57, 2.902], [4.68, 9.531, 7.358], [1.534, 10.967, 1.295], [5.363, 7.759, 0.406], [8.812, 3.274, 7.763], [0.264, 3.77, 9.316], [1.074, 7.092, 1.412], [3.762, 2.274, 5.653], [8.362, 0.355, 7.672]], "Zr": [[0.161, 2.817, 3.587], [0.997, 6.45, 4.264], [4.524, 7.137, 4.014], [7.209, 5.503, 9.572], [9.61, 10.325, 10.876], [10.658, 7.151, 9.459], [4.618, 0.886, 0.111], [2.941, 10.213, 4.503], [9.738, 5.231, 0.805], [7.702, 2.144, 10.469], [1.811, 8.032, 6.917], [10.614, 10.676, 5.345], [6.274, 5.112, 1.558]]}}, "run_times": ["melt and quench on the learned potential PET-MAD-S 1.6 (with VASP's single points, to correct its pressure), 6 runs (99 to 102 atoms): 6,514 to 7,518 s each on 4 vCPUs (AMD EPYC).", "r²SCAN+rVV10 relaxation in VASP, 6 runs (99 to 102 atoms): 287 to 1,110 s each on 16 vCPUs (AMD EPYC, Intel Xeon).", "r²SCAN response to a field in VASP, 4 runs (99 to 102 atoms): 1,153 to 2,102 s each on 16 vCPUs (AMD EPYC, Intel Xeon).", "r²SCAN+rVV10 force constants in VASP, 4 runs (99 to 102 atoms): 569 to 837 s each on 16 vCPUs (AMD EPYC, Intel Xeon).", "r²SCAN+rVV10 elastic constants in VASP, 6 runs (99 to 102 atoms): 693 to 1,354 s each on 16 vCPUs (AMD EPYC, Intel Xeon).", "HSE06 levels in VASP, 4 runs (99 to 102 atoms): 165 to 218 s each on 16 vCPUs (Intel Xeon).", "r²SCAN optical spectrum in VASP, 4 runs (99 to 102 atoms): 631 to 1,020 s each on 16 vCPUs (AMD EPYC, Intel Xeon)."]}